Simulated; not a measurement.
{"formula": "Sc4Rh3Ir", "space_group": "I4/mmm", "property": "orbital make-up of the electronic states", "method": {"name": "r²SCAN, with Löwdin's projections of the states", "program": "our DFT code", "known_error": "In our tests on 61 crystals, our DFT code and VASP agreed within 0.05 eV on a centre and 1 point on a share nine times in ten, but another choice of orbitals often changes a share by 10 to 60% of itself, and typically moves a centre by 0.1 eV, or by 0.3 for an early metal's d and 0.7 for a metal's p."}, "notes": ["Our DFT code projects the states on free atoms' orbitals, made orthogonal by Löwdin's method, and our own script averages over energy, so counts and shares are approximate.", "A shell's centre is the mean energy of the middle 80% of its filled states, over all its element's atoms, and its marks are the means around their 10% and 90% points. Its count includes its share of the bonds, so a formally empty shell has one too.", "Energies are from the Fermi level, and states are counted down to −12 eV, or −17 for Sc 3d. A shell may have gaps between its marks, so its centre is a mean and needn't be a level. Weight in a distant band can pull a mark far out, and the centre too.", "Densities of states are of both spins, and are converged to about 5%, except beside narrow peaks and in dips. Those at the Fermi level are averaged over about 0.1 eV, so beside a steep edge they take in its tail.", "The rest of the states lies in shells that aren't named, such as most elements' outer s, or in no orbital, as between the atoms. Most metals' empty p shells aren't projected on, so their neighbours' counts and shares take in part of that weight.", "The d shell of Sc is wide enough to take in part of the neighbours' states, so its weight in the filled states and at the Fermi level can be too high.", "These states are calculated without spin–orbit coupling, which would split Ir 5d."], "values": {"filled_shells": {"Sc 3d": {"electrons_per_atom": 1.8, "centre_eV": -2.82, "lower_mark_eV": -4.4, "upper_mark_eV": -0.9}, "Rh 4d": {"electrons_per_atom": 8.4, "centre_eV": -2.95, "lower_mark_eV": -4.2, "upper_mark_eV": -1.8}, "Ir 5d": {"electrons_per_atom": 8.1, "centre_eV": -3.15, "lower_mark_eV": -4.3, "upper_mark_eV": -1.8}}, "states_at_the_fermi_level_per_eV_per_atom": 0.27, "mean_states_per_eV_per_atom_in_ranges_from_the_fermi_level": {"−1.5 to 0 eV": 0.36, "−0.3 to 0 eV": 0.21, "0 to 0.3 eV": 0.38, "0 to 1.5 eV": 0.73}, "shares_at_the_fermi_level_percent": {"Rh 4d": 36, "Sc 3d": 32, "Ir 5d": 10, "the rest": 23}, "states_at_the_fermi_level_per_eV_per_atom_of_its_element": {"Sc 3d": 0.17, "Rh 4d": 0.26, "Ir 5d": 0.21}}, "structure": {"cell": {"a": 4.541, "c": 12.839}, "sites": [["Sc", "8g", 0, 0.5, 0.1248], ["Rh", "2a", 0, 0, 0], ["Rh", "4e", 0, 0, 0.2497], ["Ir", "2b", 0, 0, 0.5]], "relaxed_in": "r²SCAN", "starting_structure": "a calculated one from the Alexandria database"}, "ground_state": {"method": "r²SCAN", "program": "our DFT code", "energy_above_hull_meV_per_atom": 1, "magnetic_order": "none"}, "notes_on_the_results": {"notes": ["Within 1.5 eV of the Fermi level the density of states, per eV and atom and averaged over about 0.1 eV, is highest (1.17) at the upper end of that range. Within 1.5 eV of the Fermi level it is lowest (0.20) at −0.15 eV."]}, "run_times": {"this_property": ["Our DFT code, r²SCAN single point with density of states (8 atoms, 8×8×8 k-mesh, 15×15×15 k-mesh for the density of states): 14 s on 16 vCPUs (AMD EPYC)."]}}